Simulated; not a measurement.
{"formula": "Cu3Al", "space_group": "Pm-3m", "property": "dilute substitutional solute", "of": {"solute": "Pd"}, "method": {"name": "r²SCAN supercell, relaxed in a fixed cell and corrected for its strain", "program": "dft", "known_error": "In pure non-magnetic metals, plain r²SCAN missed 22 measured heats of solution by 0.13 eV on average and up to 0.5, 32 changes of volume by 0.6 Å³ and up to 3.8, with transition metals' the worst, and 18 bindings with a vacancy by 0.07 eV and up to 0.2, and all three heats at saturation were 0.3 to 0.7 eV too high; no compound was checked."}, "notes": ["One atom of Pd took the place of one of Cu or Al in a supercell of 64 atoms that repeats every 10.3 Å, and the atoms were relaxed in the fixed cell. Each of two unlike sites was calculated.", "No site between the atoms was calculated. Each relaxation kept its starting symmetry, so a lower form with less would have been missed. Zero-point motion and the entropy of vibrations are left out."], "values": {"replaces": "Cu", "heat_of_solution_from_its_element_eV": -0.8, "chemical_potential_of_the_replaced_atom_for_that_heat_from_its_element_eV": -0.06, "heat_of_solution_at_saturation_eV": 0.44, "change_of_volume_Å3_per_solute_atom": 3.8}, "structure": {"cell": {"a": 3.642}, "sites": [["Cu", "3c", 0, 0.5, 0.5], ["Al", "1a", 0, 0, 0]], "relaxed_in": "r²SCAN", "starting_structure": "an ordered model of a disordered alloy, made by putting other elements into a structure from the Materials Project or the Crystallography Open Database and relaxing it with the learned potential PET-OMat"}, "ground_state": {"method": "r²SCAN", "program": "dft", "energy_above_hull_meV_per_atom": 11, "magnetic_order": "none"}, "notes_on_the_results": {"notes": ["Its heat of solution on Cu is −0.80 eV, counted from fcc Pd (space group Fm-3m, ferromagnetic in r²SCAN, unlike the real metal; the moments lower it by about 10 meV per atom), so dissolving it gives off heat. That is for the growth of the host that favours the solute most, with a chemical potential, counted from the element at 0 K, of −0.06 eV for Cu, in equilibrium with solid Cu₉Al₄ from the Materials Project. It would be −0.17 eV on Al, in the growth that favours each. At saturation the heat on Cu is 0.44 eV, with chemical potentials, counted from the elements at 0 K, of −1.24 eV for Pd and −0.06 eV for Cu, in equilibrium with solid Cu₁₀Al₃ (structure by analogy) and solid PdAl from the Materials Project. That heat depends on how stable solid Cu₁₀Al₃ really is, for which only a predicted structure was used. The higher that is, the less dissolves.", "Relaxing moves the nearest atoms: 8 Cu by 0.05 Å outwards on average; 4 Al by under 0.01 Å on average. By the cell's stress and the host's bulk modulus, each atom of Pd would swell the crystal by 3.8 Å³, or 32% of a mean atom's volume. The Pd has next to no moment.", "The remaining notes are on the crystal's structure and ground state.", "The crystal lies 11 meV per atom above another structure of this formula, one from the Materials Project in space group Pmmn."]}, "run_times": {"this_property": ["Choice of a supercell: 3 s on 16 vCPUs (AMD EPYC).", "r²SCAN single point, 3 runs (4 atoms, 3,456 k-points): 7 to 11 s each on 4 vCPUs (AMD EPYC), summing to 27 s.", "r²SCAN single point, 4 runs (64 atoms): from 28 s (3×3×3 k-mesh, spin-polarised) to 79 s (6×6×6 k-mesh) on 16 vCPUs (AMD EPYC), summing to 3.5 min.", "r²SCAN relaxation in a fixed cell, 4 runs (64 atoms, 3×3×3 k-mesh): from 20 s to 51 s (both of those: 4 steps) on 16 vCPUs (AMD EPYC), summing to 2.0 min.", "Together these used 91 vCPU-minutes.", "Its runs, timed or not, include those on the perfect crystal, but not any shared ones behind its elements' energies and its competing phases."]}}